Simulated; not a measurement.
{"material": "amorphous SiO₂/largely crystalline HfO₂ with an oxide layer of 75% B and 25% Ti", "family": "dipole layers between amorphous silica and largely crystalline hafnia", "design": {"dopant": "B", "codopant": "Ti", "share": 25}, "added_cations_1e14_per_cm2": {"B": 5.44, "Ti": 1.81}, "method": "Learned potentials made this structure. NEP89 quenched the two films, and PET-MAD relaxed them, and then, with every mass set to 25 u, melted the middle of the stack at 5000 K, held it at 3200 K for 4.5 ps, cooled it to 1400 K in 9 ps and then to 100 K, and relaxed it. r²SCAN at 500 eV (PAW, Γ point, dipole correction) then relaxed it for up to 12 steps, towards 0.12 eV/Å. Atoms tagged 0 stayed where the potentials put them, and those tagged 2 moved as one body. The undoped stacks' and crystalline oxides' values were calculated beforehand in the DFT code, with the same PAW files. A threshold shift is the vacuum step of a blank, which is the same stack with a layer of HfO₂, less this stack's.", "check_against_measurements": "This method missed its check: for six elements, differences between mean shifts were 0.32 V off, where 0.25 was allowed and predicting no change gives 0.44. That supports a large change's direction, and not its size. The other quantities are unchecked. No measured shift was compared for B. Measured with Ti alone, in other stacks: about +0.25 V for 1 nm of its oxide (Maeng et al., Applied Physics Letters 96, 082905, 2010).", "limits": "There is no silicon channel, gate metal or fixed charge, and the layer was put at the interface by hand. The potentials have no explicit long-range electrostatics. PET-MAD's energies favour large dipoles more than r²SCAN's do, so it probably exaggerates differences between layers. The slab's free faces can set its gap. The melt's height is fixed by an assumed volume for each oxide, which the added thickness mostly repeats.", "note": "This is one small glass. Its step scatters from glass to glass by 0.6 to 1.2 V, depending on the layer, so only the mean of many is a prediction. A state's shares are as the DFT code divides it among the atoms, and another division would give other shares.", "zero_of_the_shifts": "The blank only adds HfO₂ to HfO₂, which should shift nothing, yet its vacuum step lies 0.26 ± 0.05 V from that of the stack with no layer, for an unknown cause. So the zero of these shifts is unsure by about that much, and those from the blank were mostly more negative than the measured ones. This layer's mean shift is negative from the blank and positive from the stack with no layer, so the calculation doesn't show which way it moves a threshold.", "threshold_shift_of_all_cells_V": {"mean": -0.088, "standard_error": 0.072, "cells": 128, "mean_from_the_stack_with_no_layer": 0.177}, "r2SCAN": {"vacuum_step_hafnia_less_silica_eV": -1.295, "slab_gap_eV": 3.572, "highest_filled_state_shares": {"Si": 0.0, "O": 0.95, "Hf": 0.04, "Ti": 0.0, "B": 0.01}, "lowest_empty_state_shares": {"Si": 0.01, "O": 0.2, "Hf": 0.02, "Ti": 0.76, "B": 0.01}, "threshold_shift_V": 0.674, "largest_force_left_eV_per_angstrom": 1.216, "dopants": {"B": {"effective_coordination_number": 3.16, "oxygen_bond_angstrom": 1.391, "share_of_its_oxygens_on_Si": 0.28, "share_of_its_oxygens_on_Hf": 0.56}, "Ti": {"effective_coordination_number": 4.41, "oxygen_bond_angstrom": 1.867, "share_of_its_oxygens_on_Si": 0.33, "share_of_its_oxygens_on_Hf": 0.44}}, "Si_O_Si_bridges": 42, "oxygens_on_one_Si": 12, "O_O_bonds": 0}, "structure_from_the_learned_potentials": {"cell_angstrom": [10.5, 10.5, 29.0], "elements": "Si O O Si Si O O O O Si O O O Si O Si O Si O O O O Si O Si Si Si Si O O Si O O O Si Si Si Si O O O O Si O O O Si O O O O O O O O Si O O O O O O O O O Si O Si O Si O Si O O O Hf O O Hf O Hf Hf Hf O O Hf Hf O Hf O O O Hf O Hf O O O O O Hf Hf O O Hf O Hf O O O O O O Hf Hf O O Hf O O O O O Hf O Hf O O O Hf O Hf O O O Hf Hf O O Hf O O O O O Ti B O O B O O O O O O B O O B B B Ti O O", "tags": "011110101110101011011100011100110011010010000101001111111101111000100001212211212121211222211211112122212211112111122122121122222212211212112121111111111111111111111", "positions_angstrom": [[6.169, 8.598, 8.64], [1.05, 2.602, 11.926], [10.229, 3.209, 9.772], [1.532, 1.162, 12.492], [10.45, 7.244, 14.59], [3.147, 6.063, 6.881], [4.696, 3.335, 11.882], [7.966, 6.501, 6.138], [3.053, 7.347, 11.159], [9.765, 10.142, 11.207], [9.829, 6.225, 15.682], [3.481, 0.656, 8.301], [7.796, 5.439, 18.715], [1.668, 5.991, 7.571], [5.392, 8.076, 10.015], [1.436, 3.488, 6.272], [5.536, 0.904, 12.869], [4.594, 1.69, 11.788], [7.749, 8.847, 8.832], [5.622, 3.861, 15.246], [5.071, 1.197, 10.316], [4.05, 5.173, 10.049], [9.06, 3.06, 6.618], [9.16, 4.525, 7.262], [2.323, 1.757, 8.488], [1.177, 3.416, 10.537], [7.801, 5.674, 11.792], [2.64, 6.01, 10.332], [2.502, 4.258, 5.259], [5.231, 5.897, 5.481], [8.723, 7.787, 9.631], [7.96, 6.978, 10.815], [0.892, 1.212, 9.01], [1.892, 6.64, 9.051], [4.637, 7.656, 11.417], [6.895, 3.187, 15.98], [6.396, 6.218, 6.625], [5.408, 9.932, 13.55], [6.425, 4.864, 7.562], [9.197, 1.808, 7.651], [9.338, 8.369, 14.336], [5.918, 7.503, 7.481], [6.14, 3.351, 6.985], [2.119, 2.193, 6.936], [5.834, 2.175, 8.055], [2.504, 2.9, 9.646], [3.899, 4.96, 5.908], [4.865, 8.83, 12.488], [10.445, 3.09, 5.677], [4.702, 3.563, 6.236], [2.302, 2.547, 16.047], [3.121, 1.128, 12.154], [1.57, 4.947, 10.945], [1.385, 7.786, 15.094], [5.071, 6.191, 12.086], [5.136, 4.772, 11.217], [6.742, 4.677, 10.99], [9.11, 0.752, 10.181], [7.493, 2.953, 6.103], [4.356, 1.385, 16.168], [9.806, 8.724, 10.403], [0.777, 10.495, 11.644], [3.185, 8.084, 17.742], [9.209, 6.753, 8.469], [0.376, 6.528, 6.65], [5.028, 0.92, 8.719], [8.837, 10.188, 12.553], [9.854, 1.72, 9.133], [5.696, 10.062, 8.219], [9.309, 6.097, 7.02], [1.32, 4.409, 7.632], [8.464, 9.655, 14.04], [7.368, 10.162, 21.923], [7.958, 0.816, 17.489], [2.114, 2.426, 23.689], [5.618, 3.798, 22.214], [10.119, 2.484, 15.799], [2.157, 8.702, 20.078], [3.87, 6.382, 23.316], [3.788, 5.599, 18.16], [2.118, 3.796, 22.216], [2.792, 6.871, 16.11], [9.117, 9.048, 22.216], [7.334, 6.005, 13.313], [5.62, 5.236, 23.74], [7.393, 2.24, 19.432], [0.302, 7.247, 19.715], [7.366, 7.636, 21.732], [0.37, 6.383, 23.316], [0.365, 7.635, 21.732], [9.118, 7.678, 23.69], [5.492, 8.981, 19.958], [2.047, 9.802, 18.27], [5.619, 10.486, 23.739], [1.826, 4.634, 18.384], [10.345, 4.3, 13.922], [7.774, 8.478, 18.046], [9.012, 3.712, 19.94], [2.115, 7.676, 23.692], [2.046, 0.91, 19.654], [2.117, 9.047, 22.218], [7.369, 6.383, 23.316], [3.862, 7.635, 21.733], [0.552, 3.149, 18.086], [0.368, 1.134, 23.314], [0.368, 10.161, 21.926], [0.361, 2.012, 19.582], [5.618, 6.445, 19.716], [0.344, 8.536, 18.148], [10.337, 5.474, 18.654], [0.364, 2.385, 21.73], [3.712, 2.964, 17.875], [2.561, 10.372, 16.328], [6.012, 5.77, 14.844], [7.476, 7.334, 19.615], [9.118, 10.486, 23.74], [3.861, 2.385, 21.73], [5.745, 4.978, 18.288], [0.369, 4.912, 21.927], [2.118, 10.485, 23.74], [2.237, 3.408, 20.09], [5.615, 2.428, 23.685], [1.692, 5.282, 16.485], [3.71, 7.244, 19.551], [2.12, 5.235, 23.741], [3.868, 1.134, 23.314], [9.115, 2.428, 23.686], [3.868, 4.911, 21.926], [5.615, 7.677, 23.688], [9.118, 3.799, 22.214], [9.096, 6.223, 20.378], [7.368, 1.134, 23.313], [3.867, 10.161, 21.926], [9.055, 1.02, 19.704], [4.084, 0.029, 18.74], [5.617, 9.049, 22.215], [3.834, 2.006, 19.675], [7.363, 2.387, 21.729], [5.617, 3.475, 19.977], [9.178, 9.829, 18.358], [9.119, 5.236, 23.74], [9.164, 8.78, 20.135], [7.369, 4.914, 21.924], [6.699, 3.157, 17.638], [5.879, 0.89, 19.777], [9.948, 4.397, 15.656], [7.983, 0.866, 16.125], [6.857, 9.424, 14.078], [1.189, 0.93, 14.051], [3.477, 2.32, 16.666], [4.37, 9.92, 14.811], [9.247, 4.934, 11.922], [0.086, 6.5, 13.134], [8.817, 0.023, 15.411], [8.1, 4.23, 15.69], [2.019, 6.154, 19.825], [10.082, 5.244, 12.959], [6.188, 6.122, 16.746], [7.185, 1.71, 15.419], [9.067, 5.132, 19.376], [5.21, 10.211, 19.439], [3.768, 0.206, 15.744], [0.928, 1.352, 15.834], [0.389, 0.511, 17.692], [4.207, 6.511, 14.839]]}, "structure_after_r2SCAN": {"cell_angstrom": [10.5, 10.5, 29.0], "elements": "Si O O Si Si O O O O Si O O O Si O Si O Si O O O O Si O Si Si Si Si O O Si O O O Si Si Si Si O O O O Si O O O Si O O O O O O O O Si O O O O O O O O O Si O Si O Si O Si O O O Hf O O Hf O Hf Hf Hf O O Hf Hf O Hf O O O Hf O Hf O O O O O Hf Hf O O Hf O Hf O O O O O O Hf Hf O O Hf O O O O O Hf O Hf O O O Hf O Hf O O O Hf Hf O O Hf O O O O O Ti B O O B O O O O O O B O O B B B Ti O O", "tags": "011110101110101011011100011100110011010010000101001111111101111000100001212211212121211222211211112122212211112111122122121122222212211212112121111111111111111111111", "positions_angstrom": [[6.169, 8.598, 8.64], [1.114, 2.533, 11.833], [10.248, 3.207, 9.738], [1.614, 1.16, 12.504], [10.689, 7.213, 14.256], [3.147, 6.063, 6.881], [4.825, 3.318, 11.835], [7.966, 6.501, 6.138], [3.115, 7.276, 11.183], [9.877, 10.118, 11.192], [10.291, 6.062, 15.353], [3.481, 0.656, 8.301], [8.388, 5.448, 18.296], [1.668, 5.991, 7.571], [5.354, 8.052, 9.952], [1.436, 3.488, 6.272], [5.666, 0.871, 12.823], [4.678, 1.672, 11.788], [7.749, 8.847, 8.832], [5.591, 3.782, 15.125], [5.094, 1.174, 10.31], [4.059, 5.138, 9.983], [9.06, 3.06, 6.618], [9.16, 4.525, 7.262], [2.323, 1.757, 8.488], [1.207, 3.387, 10.485], [7.852, 5.684, 11.497], [2.663, 5.986, 10.31], [2.502, 4.258, 5.259], [5.231, 5.897, 5.481], [8.744, 7.825, 9.597], [7.822, 7.1, 10.716], [0.892, 1.212, 9.01], [1.892, 6.64, 9.051], [4.704, 7.601, 11.371], [6.958, 3.09, 15.646], [6.396, 6.218, 6.625], [5.578, 9.867, 13.446], [6.425, 4.864, 7.562], [9.197, 1.808, 7.651], [9.404, 8.184, 14.196], [5.918, 7.503, 7.481], [6.14, 3.351, 6.985], [2.119, 2.193, 6.936], [5.834, 2.175, 8.055], [2.543, 2.91, 9.607], [3.899, 4.96, 5.908], [4.975, 8.804, 12.392], [10.445, 3.09, 5.677], [4.702, 3.563, 6.236], [2.856, 2.795, 15.465], [3.218, 1.134, 12.208], [1.601, 4.913, 10.924], [1.565, 7.993, 14.587], [5.195, 6.137, 11.982], [5.199, 4.736, 11.089], [6.785, 4.662, 10.736], [9.172, 0.735, 10.203], [7.493, 2.953, 6.103], [4.77, 1.465, 15.794], [9.877, 8.708, 10.37], [0.879, 10.452, 11.685], [3.683, 8.261, 17.399], [9.209, 6.753, 8.469], [0.376, 6.528, 6.65], [5.028, 0.92, 8.719], [8.956, 10.168, 12.532], [9.854, 1.72, 9.133], [5.696, 10.062, 8.219], [9.309, 6.097, 7.02], [1.32, 4.409, 7.632], [8.611, 9.538, 13.977], [7.891, 10.208, 21.54], [8.261, 0.877, 17.321], [2.638, 2.473, 23.306], [6.142, 3.844, 21.831], [10.322, 2.744, 15.731], [2.662, 8.768, 19.732], [4.393, 6.428, 22.934], [4.397, 5.642, 18.006], [2.641, 3.843, 21.833], [3.138, 7.382, 15.62], [9.641, 9.094, 21.833], [7.54, 5.904, 13.055], [6.144, 5.282, 23.357], [7.862, 2.229, 19.08], [0.862, 7.267, 19.335], [7.89, 7.682, 21.349], [0.893, 6.429, 22.934], [0.888, 7.681, 21.349], [9.641, 7.724, 23.306], [5.874, 9.068, 19.563], [2.489, 9.924, 18.028], [6.143, 10.533, 23.356], [2.458, 4.761, 17.925], [10.341, 4.272, 13.289], [8.247, 8.521, 17.692], [9.607, 3.721, 19.514], [2.638, 7.723, 23.308], [2.5, 1.008, 19.381], [2.64, 9.093, 21.835], [7.893, 6.429, 22.933], [4.386, 7.681, 21.35], [1.405, 3.051, 17.585], [0.891, 1.18, 22.931], [0.891, 10.207, 21.543], [0.836, 2.132, 19.185], [6.222, 6.54, 19.385], [0.84, 8.621, 17.795], [10.934, 5.448, 18.281], [0.887, 2.431, 21.347], [4.156, 3.103, 17.459], [2.849, 10.669, 16.12], [6.233, 5.673, 14.558], [8.067, 7.332, 19.244], [9.641, 10.532, 23.357], [4.385, 2.431, 21.347], [6.295, 5.036, 17.976], [0.893, 4.958, 21.544], [2.642, 10.532, 23.357], [2.734, 3.515, 19.721], [6.139, 2.474, 23.302], [2.411, 5.724, 16.201], [4.286, 7.338, 19.178], [2.644, 5.281, 23.358], [4.392, 1.18, 22.932], [9.638, 2.474, 23.302], [4.392, 4.957, 21.543], [6.139, 7.724, 23.305], [9.642, 3.845, 21.831], [9.672, 6.224, 19.991], [7.892, 1.18, 22.93], [4.391, 10.207, 21.543], [9.552, 1.072, 19.398], [4.526, 0.187, 18.361], [6.141, 9.095, 21.832], [4.287, 2.145, 19.289], [7.887, 2.433, 21.346], [6.111, 3.537, 19.616], [9.628, 9.879, 18.022], [9.642, 5.283, 23.357], [9.679, 8.81, 19.761], [7.892, 4.96, 21.541], [7.109, 3.183, 17.282], [6.342, 0.943, 19.456], [9.803, 4.328, 14.959], [8.219, 0.83, 15.96], [7.001, 9.335, 13.987], [1.263, 1.105, 14.081], [3.994, 2.562, 16.172], [4.542, 9.828, 14.727], [9.381, 5.176, 11.357], [0.26, 6.554, 12.765], [9.01, -0.105, 15.344], [7.98, 4.174, 14.967], [2.567, 6.248, 19.442], [10.203, 5.354, 12.439], [6.661, 6.122, 16.369], [7.423, 1.619, 15.185], [9.664, 5.136, 18.966], [5.627, 10.314, 19.08], [4.073, 0.322, 15.527], [1.358, 1.748, 15.834], [0.766, 0.646, 17.455], [4.622, 6.758, 14.566]]}, "run_times": ["melt and quench of 2 cells with the learned potential PET-MAD, 64 runs (165 atoms): 2,406 to 5,073 s each on 4 vCPUs (AMD EPYC, Intel Xeon).", "r²SCAN relaxation, 128 runs (165 atoms): 118 to 1,093 s each on 16 vCPUs (AMD EPYC, Intel Xeon).", "HSE06 single point, 4 runs (165 atoms): 463 to 652 s each on 16 vCPUs (AMD EPYC, Intel Xeon)."]}